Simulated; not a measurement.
{"formula": "C6H9N3O5S", "space_group": "Cc", "property": "orbital make-up of the electronic states", "method": {"name": "r²SCAN+rVV10, with Löwdin's projections of the states", "program": "our DFT code", "known_error": "In our tests on 61 crystals, our DFT code and VASP agreed within 0.05 eV on a centre and 1 point on a share nine times in ten, but another choice of orbitals often changes a share by 10 to 60% of itself, and typically moves a centre by 0.1 eV, or by 0.3 for an early metal's d and 0.7 for a metal's p."}, "notes": ["Our DFT code projects the states on free atoms' orbitals, made orthogonal by Löwdin's method, and our own script averages over energy, so counts and shares are approximate.", "A shell's centre is the mean energy of the middle 80% of its filled states, over all its element's atoms, and its marks are the means around their 10% and 90% points. Its count includes its share of the bonds, so a formally empty shell has one too.", "Energies are from the valence-band top, and states are counted down to −12 eV. A shell may have gaps between its marks, so its centre is a mean and needn't be a level. Weight in a distant band can pull a mark far out, and the centre too.", "The shares of the highest filled and the lowest empty state are means over any states that are degenerate with them. Those within 0.3 eV can differ, since a flatter band nearby can outweigh that state.", "The rest of the states lies in shells that aren't named, such as most elements' outer s, or in no orbital, as between the atoms.", "The remaining notes are on the crystal's structure and ground state.", "In a crystal of molecules, the gap in r²SCAN+rVV10 was typically 35 to 45% narrower than by G₀W₀ in our tests."], "caution": "Some of these results are doubtful; see the notes after them.", "structure": {"cell": {"a": 14.135, "b": 8.091, "c": 8.401, "beta": 106.39}, "sites": [["C", "4a", 0, 0.004, 0], ["C", "4a", 0.0458, 0.1385, 0.5779], ["C", "4a", 0.0526, 0.1508, 0.021], ["C", "4a", 0.1428, 0.137, 0.6771], ["C", "4a", 0.15, 0.1508, 0.1178], ["C", "4a", 0.1959, 0.0094, 0.1966], ["H", "4a", 0.0176, 0.2634, 0.9631], ["H", "4a", 0.1765, 0.2494, 0.737], ["H", "4a", 0.1809, 0.392, 0.0521], ["H", "4a", 0.2068, 0.3574, 0.2566], ["H", "4a", 0.2719, 0.0139, 0.272], ["H", "4a", 0.2785, 0.2802, 0.146], ["H", "4a", 0.4017, 0.2124, 0.7819], ["H", "4a", 0.4246, 0.4991, 0.422], ["H", "4a", 0.5009, 0.0826, 0.8109], ["O", "4a", 0.0431, 0.4527, 0.6396], ["O", "4a", 0.2089, 0.4197, 0.4435], ["O", "4a", 0.313, 0.3943, 0.6883], ["O", "4a", 0.3261, 0.2364, 0.4869], ["O", "4a", 0.3878, 0.2095, 0.0923], ["N", "4a", 0.2063, 0.3031, 0.1419], ["N", "4a", 0.2841, 0.3484, 0.5404], ["N", "4a", 0.4464, 0.1267, 0.8568], ["S", "4a", 0.4781, 0.1751, 0.0502]], "relaxed_in": "r²SCAN+rVV10", "starting_structure": "a measured one from the Crystallography Open Database"}, "values": {"filled_shells": {"C 2p": {"electrons_per_atom": 2.9, "centre_eV": -4.3, "lower_mark_eV": -9.3, "upper_mark_eV": -0.5}, "H 1s": {"electrons_per_atom": 0.6, "centre_eV": -6.36, "lower_mark_eV": -9.7, "upper_mark_eV": -2.9}, "O 2p": {"electrons_per_atom": 4.6, "centre_eV": -3.01, "lower_mark_eV": -7.7, "upper_mark_eV": -0.8}, "N 2p": {"electrons_per_atom": 3.4, "centre_eV": -6.27, "lower_mark_eV": -8.9, "upper_mark_eV": -1.3}, "S 3p": {"electrons_per_atom": 1.6, "centre_eV": -7.07, "lower_mark_eV": -10.0, "upper_mark_eV": -4.0}}, "shares_within_0.3_eV_of_the_valence_band_top_percent": {"O 2p": 77, "C 2p": 17, "N 2p": 5, "the rest": 1}, "shares_within_0.3_eV_of_the_conduction_band_bottom_percent": {"O 2p": 38, "C 2p": 30, "N 2p": 25, "H 1s": 1, "S 3p": 1, "the rest": 5}, "shares_of_the_highest_filled_state_percent": {"O 2p": 68, "C 2p": 23, "N 2p": 8, "the rest": 1}, "shares_of_the_lowest_empty_state_percent": {"O 2p": 47, "N 2p": 31, "C 2p": 16, "H 1s": 1, "S 3p": 1, "the rest": 5}}, "ground_state": {"method": "r²SCAN+rVV10", "program": "our DFT code", "energy_above_hull_meV_per_atom": 354, "magnetic_order": "none"}, "notes_on_the_results": {"notes": ["What a shell has below the lowest energy that is counted, as in the 2s bands of N, O and F, is left out, so its count can be short. That limit may run through a band here, so the marks and centres of S 3p may depend on it.", "The remaining notes are on the crystal's structure and ground state.", "Another structure of this formula, in space group P2_1/c, made of separate C₆H₉ON₃ and SO₄ groups, lies 155 meV per atom below the crystal."]}, "run_times": {"this_property": ["Our DFT code, r²SCAN+rVV10 single point with density of states (48 atoms, 48 k-points, 448-point k-mesh for the density of states): 2.0 min on 16 vCPUs (AMD EPYC)."]}}